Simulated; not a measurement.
{"material": "amorphous B₀.₈Zn₀.₂O₁.₄ on GaN", "family": "amorphous insulators on GaN and silicon carbide", "design": {"channel": "GaN", "host": "B", "guest": "Zn", "share": 0.2, "nitrogen": 0}, "what": "one cell of amorphous B₀.₈Zn₀.₂O₁.₄", "formula": "Zn11B44O77", "method": "Quenched from the melt with the learned potential PET-MAD, which also gave the vibrations, and relaxed with its cell in r²SCAN (our DFT code). The gap with vibrations is from one snapshot, so its difference from the gap at rest is noisy. A gap is at Γ. It passes over one filled level for every 20 anions, and up to as many empty ones that are spread over fewer than ten atoms. The optical permittivity is from r²SCAN in VASP.", "check_against_measurements": {"summary": "Barriers for holes were compared with 18 photoemission values from three groups, mostly of simple oxides on GaN. A change of insulator within one group's values was 0.63 eV off, against 1.03 eV for predicting no change, but among the metal oxides alone it was hardly better than predicting no change. Barriers for electrons failed the same check (1.6 eV off, no better than no change), and oxynitrides, the interface's own dipole and the other properties are unchecked.", "properties": {"barrier for holes": {"bar": "missed, with an error in a change of 0.63 eV, where 0.5 was allowed and predicting no change gives 1.03", "least_change_taken_as_resolved": "0.65 eV"}}, "failed": {"barrier for electrons": "an error in a change of 1.63 eV, against a bar of 0.50 and 1.60 for predicting no change"}}, "known_limit": "Against 12 measured cases on GaN and SiC, ten of this method's conduction edges were within about 0.8 eV, as often high as low. MgO's was about 3 eV too low, and that of an oxide of Al and Ti 1.5 eV too high. So a change in the barrier for electrons between insulators was no better than predicting none.", "caveats": ["By our own rule, a cell is partly crystallised if its cations' strongest Bragg peak is over half a perfect crystal's. Glassy ones have 0.15 to 0.4 of it, and some lie between.", "The hybrid's gaps of these glasses can miss those of real films by about 2 eV either way. Silica's is 9.9 eV against a measured 8.9 (Afanas'ev and Stesmans, 2000), and MgO's barriers on GaN are 2.3 eV for holes and 0.1 for electrons, against a measured 1.2 and 2.8 (Supardan and colleagues, 2019)."], "quench_ps": 15.0, "partly_crystallised": false, "density_g_cm3": 2.366, "optical_permittivity_zz": 2.262, "gap_ev": {"r2scan": 4.725, "hse06": 5.99, "dielectric_dependent_pbe0": 8.736, "dielectric_dependent_pbe0_with_vibrations": 8.446}, "cations": {"B": {"anions_around": 3.023, "median_bond_angstrom": 1.367}, "Zn": {"anions_around": 4.182, "median_bond_angstrom": 2.01}}, "largest_force_left_ev_angstrom": 0.052, "structure_from_learned_potential": {"lattice_angstrom": [[12.116, 0.0, 0.0], [0.0, 12.116, 0.0], [0.0, 0.0, 12.116]], "sites_fractional": [["B", 0.253, 0.2346, 0.8579], ["B", 0.2186, 0.8879, 0.923], ["O", 0.2233, 0.1295, 0.8941], ["O", 0.3457, 0.6598, 0.33], ["O", 0.3364, 0.4227, 0.1395], ["O", 0.4759, 0.554, 0.5019], ["Zn", 0.1157, 0.445, 0.3952], ["B", 0.5206, 0.1766, 0.7433], ["B", 0.9681, 0.3137, 0.8965], ["O", 0.3421, 0.7569, 0.6813], ["O", 0.6053, 0.8915, 0.9763], ["B", 0.0386, 0.145, 0.5532], ["O", 0.9572, 0.9375, 0.4549], ["Zn", 0.4687, 0.7617, 0.2694], ["O", 0.3461, 0.8883, 0.2694], ["O", 0.6744, 0.2922, 0.8741], ["B", 0.7865, 0.2589, 0.1343], ["O", 0.2045, 0.4243, 0.6918], ["B", 0.7965, 0.5409, 0.7693], ["O", 0.1129, 0.5006, 0.0852], ["O", 0.2146, 0.1813, 0.3753], ["O", 0.8708, 0.9751, 0.1434], ["O", 0.2889, 0.2566, 0.2067], ["B", 0.2761, 0.3377, 0.6824], ["O", 0.7365, 0.5477, 0.4492], ["O", 0.817, 0.802, 0.4302], ["O", 0.044, 0.5151, 0.6452], ["Zn", 0.372, 0.2619, 0.0399], ["B", 0.768, 0.297, 0.936], ["O", 0.4356, 0.0969, 0.0619], ["O", 0.9253, 0.4588, 0.1352], ["Zn", 0.8049, 0.5592, 0.0018], ["B", 0.2739, 0.7654, 0.5947], ["O", 0.7161, 0.9637, 0.8317], ["O", 0.8497, 0.4909, 0.3098], ["B", 0.2819, 0.7203, 0.3975], ["Zn", 0.6607, 0.514, 0.3074], ["B", 0.9393, 0.5095, 0.6057], ["B", 0.7087, 0.9165, 0.9329], ["Zn", 0.3679, 0.9533, 0.114], ["O", 0.7478, 0.2887, 0.2364], ["O", 0.1329, 0.9619, 0.9187], ["B", 0.8156, 0.0682, 0.1696], ["B", 0.3583, 0.5284, 0.1004], ["O", 0.9338, 0.6409, 0.0003], ["B", 0.1094, 0.7532, 0.4888], ["B", 0.1485, 0.4836, 0.6149], ["B", 0.1392, 0.0605, 0.8659], ["O", 0.2806, 0.3119, 0.9296], ["B", 0.2624, 0.1696, 0.274], ["O", 0.7198, 0.6268, 0.7576], ["Zn", 0.3468, 0.5137, 0.4228], ["O", 0.7585, 0.3248, 0.0467], ["O", 0.8124, 0.489, 0.8632], ["B", 0.6411, 0.6205, 0.6789], ["O", 0.6933, 0.5478, 0.1147], ["O", 0.6216, 0.7099, 0.611], ["O", 0.4936, 0.2501, 0.8258], ["O", 0.2872, 0.0661, 0.2368], ["O", 0.5685, 0.0796, 0.7745], ["O", 0.0249, 0.3976, 0.2897], ["B", 0.84, 0.5106, 0.4217], ["O", 0.1621, 0.7673, 0.5892], ["B", 0.5777, 0.9246, 0.4184], ["B", 0.0442, 0.1939, 0.7494], ["Zn", 0.7274, 0.7032, 0.4947], ["B", 0.8954, 0.0301, 0.4714], ["B", 0.2013, 0.0885, 0.4423], ["O", 0.7831, 0.029, 0.474], ["O", 0.46, 0.5582, 0.0749], ["Zn", 0.3702, 0.7295, 0.0131], ["B", 0.1591, 0.6017, 0.0758], ["O", 0.1087, 0.6993, 0.0625], ["O", 0.8043, 0.8854, 0.9817], ["O", 0.849, 0.5161, 0.6688], ["O", 0.1393, 0.0967, 0.5337], ["O", 0.2395, 0.8334, 0.8254], ["O", 0.3331, 0.7591, 0.4955], ["B", 0.9947, 0.7186, 0.0452], ["O", 0.8488, 0.1661, 0.1223], ["O", 0.2542, 0.9916, 0.416], ["O", 0.0258, 0.2145, 0.6404], ["Zn", 0.4893, 0.7208, 0.5258], ["B", 0.6373, 0.2877, 0.2637], ["B", 0.013, 0.4525, 0.0611], ["Zn", 0.5709, 0.4402, 0.0951], ["O", 0.5387, 0.3715, 0.5504], ["O", 0.0624, 0.089, 0.7868], ["O", 0.3578, 0.3451, 0.6031], ["O", 0.1696, 0.7312, 0.394], ["B", 0.8776, 0.8928, 0.0669], ["O", 0.5961, 0.6508, 0.2482], ["O", 0.5893, 0.5208, 0.6606], ["B", 0.5338, 0.4844, 0.5697], ["O", 0.2805, 0.869, 0.0146], ["B", 0.5656, 0.2884, 0.905], ["O", 0.5736, 0.0001, 0.3337], ["O", 0.0038, 0.3879, 0.9721], ["B", 0.7048, 0.0099, 0.5523], ["O", 0.2707, 0.4144, 0.328], ["O", 0.2754, 0.6071, 0.0835], ["O", 0.7231, 0.0408, 0.6579], ["O", 0.494, 0.2012, 0.6366], ["B", 0.5814, 0.8154, 0.0552], ["O", 0.9982, 0.7504, 0.4832], ["B", 0.5416, 0.1, 0.0487], ["O", 0.2643, 0.2457, 0.7437], ["B", 0.2947, 0.3704, 0.2299], ["B", 0.3257, 0.7651, 0.7972], ["O", 0.6099, 0.9563, 0.523], ["O", 0.6557, 0.7334, 0.0761], ["B", 0.4632, 0.3033, 0.5986], ["O", 0.9618, 0.821, 0.0812], ["O", 0.5233, 0.3197, 0.0048], ["O", 0.8655, 0.2669, 0.89], ["O", 0.5408, 0.8193, 0.4048], ["O", 0.9279, 0.4951, 0.4907], ["O", 0.4809, 0.8178, 0.1094], ["O", 0.5885, 0.1892, 0.2931], ["O", 0.393, 0.7101, 0.8621], ["O", 0.0437, 0.2812, 0.8204], ["B", 0.6443, 0.6462, 0.1469], ["B", 0.9373, 0.448, 0.2474], ["O", 0.1926, 0.508, 0.5122], ["B", 0.2971, 0.9761, 0.3116], ["B", 0.6661, 0.0268, 0.7549], ["O", 0.5791, 0.3846, 0.2588], ["O", 0.7372, 0.0611, 0.2507], ["B", 0.6373, 0.0853, 0.2932], ["O", 0.9495, 0.1281, 0.487], ["B", 0.9202, 0.829, 0.4544], ["O", 0.6429, 0.1074, 0.0416]]}, "structure_after_r2scan": {"lattice_angstrom": [[12.214, 0.336, 0.581], [0.336, 11.897, 0.058], [0.581, 0.058, 11.755]], "sites_fractional": [["B", 0.2455, 0.1836, 0.8855], ["B", 0.2488, 0.823, 0.9115], ["O", 0.2281, 0.0708, 0.916], ["O", 0.3581, 0.6513, 0.2958], ["O", 0.3449, 0.4406, 0.1441], ["O", 0.5045, 0.5725, 0.4768], ["Zn", 0.1364, 0.4675, 0.4139], ["B", 0.5283, 0.1874, 0.7465], ["B", 0.9639, 0.3063, 0.8961], ["O", 0.3533, 0.7332, 0.6547], ["O", 0.6396, 0.8922, 0.9504], ["B", 0.0334, 0.1255, 0.5772], ["O", 0.971, 0.918, 0.4962], ["Zn", 0.4628, 0.7831, 0.2603], ["O", 0.3365, 0.8913, 0.2333], ["O", 0.671, 0.3378, 0.8563], ["B", 0.7659, 0.29, 0.1211], ["O", 0.1477, 0.367, 0.7231], ["B", 0.7399, 0.5481, 0.7917], ["O", 0.131, 0.5016, 0.0339], ["O", 0.2101, 0.1873, 0.378], ["O", 0.8473, 0.9943, 0.1297], ["O", 0.2939, 0.2707, 0.2069], ["B", 0.2461, 0.3064, 0.713], ["O", 0.7437, 0.5608, 0.4579], ["O", 0.8212, 0.8021, 0.5456], ["O", 0.9872, 0.4737, 0.6954], ["Zn", 0.385, 0.2674, 0.0345], ["B", 0.7665, 0.3671, 0.9078], ["O", 0.4554, 0.0896, 0.0394], ["O", 0.9559, 0.4609, 0.1346], ["Zn", 0.8343, 0.56, 0.0217], ["B", 0.2757, 0.7411, 0.5779], ["O", 0.744, 0.9692, 0.7924], ["O", 0.8796, 0.4953, 0.3194], ["B", 0.2853, 0.69, 0.3809], ["Zn", 0.6426, 0.5509, 0.3468], ["B", 0.9039, 0.5036, 0.6335], ["B", 0.7394, 0.9285, 0.9009], ["Zn", 0.3787, 0.9517, 0.0752], ["O", 0.7163, 0.3189, 0.2283], ["O", 0.1581, 0.8906, 0.9015], ["B", 0.7884, 0.0922, 0.1523], ["B", 0.3619, 0.5432, 0.0931], ["O", 0.9417, 0.6576, 0.9848], ["B", 0.1121, 0.7112, 0.499], ["B", 0.0979, 0.446, 0.6557], ["B", 0.1562, 0.0023, 0.8737], ["O", 0.261, 0.2598, 0.9624], ["B", 0.2593, 0.1797, 0.2692], ["O", 0.6398, 0.6015, 0.8047], ["Zn", 0.4193, 0.5045, 0.3618], ["O", 0.7469, 0.3659, 0.0361], ["O", 0.7822, 0.4931, 0.8828], ["B", 0.5561, 0.6315, 0.7273], ["O", 0.7046, 0.5684, 0.1269], ["O", 0.5903, 0.7138, 0.643], ["O", 0.5012, 0.2605, 0.8362], ["O", 0.2796, 0.0775, 0.218], ["O", 0.5861, 0.0895, 0.7682], ["O", 0.075, 0.4445, 0.2818], ["B", 0.8474, 0.5143, 0.4321], ["O", 0.1655, 0.739, 0.593], ["B", 0.5588, 0.9525, 0.4047], ["B", 0.0386, 0.1416, 0.7841], ["Zn", 0.7379, 0.6805, 0.5793], ["B", 0.9124, 0.0168, 0.4772], ["B", 0.1971, 0.0892, 0.4418], ["O", 0.8116, 0.0174, 0.4342], ["O", 0.4661, 0.5746, 0.0625], ["Zn", 0.4395, 0.7147, 0.9791], ["B", 0.1667, 0.6051, 0.0526], ["O", 0.1071, 0.7043, 0.0596], ["O", 0.8345, 0.9118, 0.9494], ["O", 0.8031, 0.5527, 0.6842], ["O", 0.1422, 0.0966, 0.5469], ["O", 0.263, 0.7287, 0.8405], ["O", 0.3289, 0.7445, 0.4696], ["B", 0.9975, 0.7306, 0.0369], ["O", 0.8277, 0.1917, 0.1079], ["O", 0.244, 0.9885, 0.3995], ["O", 0.0002, 0.1693, 0.6815], ["Zn", 0.5013, 0.7422, 0.5203], ["B", 0.6075, 0.3247, 0.2674], ["B", 0.0332, 0.452, 0.0389], ["Zn", 0.5918, 0.4651, 0.085], ["O", 0.4985, 0.3873, 0.5447], ["O", 0.0821, 0.0355, 0.7992], ["O", 0.3322, 0.3451, 0.6419], ["O", 0.1744, 0.6715, 0.399], ["B", 0.8784, 0.912, 0.0517], ["O", 0.6023, 0.6843, 0.2616], ["O", 0.5197, 0.5295, 0.6778], ["B", 0.5086, 0.4992, 0.5704], ["O", 0.3333, 0.8434, 0.9729], ["B", 0.5711, 0.3117, 0.9032], ["O", 0.532, 0.0378, 0.3298], ["O", 0.0017, 0.3954, 0.9506], ["B", 0.7218, 0.0125, 0.5122], ["O", 0.2936, 0.4198, 0.3454], ["O", 0.2786, 0.6137, 0.0618], ["O", 0.7291, 0.055, 0.6177], ["O", 0.4913, 0.2132, 0.6436], ["B", 0.617, 0.8284, 0.0454], ["O", 0.0023, 0.7211, 0.5006], ["B", 0.5603, 0.0966, 0.0159], ["O", 0.2565, 0.2061, 0.7687], ["B", 0.3039, 0.3819, 0.2377], ["B", 0.3564, 0.7117, 0.7703], ["O", 0.6258, 0.9701, 0.4875], ["O", 0.6971, 0.7641, 0.0926], ["B", 0.4396, 0.3133, 0.6144], ["O", 0.9591, 0.8355, 0.0771], ["O", 0.5259, 0.3375, 0.0127], ["O", 0.8607, 0.3021, 0.8666], ["O", 0.5093, 0.8536, 0.4022], ["O", 0.9154, 0.4884, 0.5167], ["O", 0.5089, 0.8218, 0.0877], ["O", 0.5513, 0.2294, 0.2896], ["O", 0.4557, 0.6804, 0.8084], ["O", 0.0343, 0.2145, 0.8726], ["B", 0.6672, 0.6739, 0.1622], ["B", 0.9751, 0.4668, 0.25], ["O", 0.1482, 0.4941, 0.5635], ["B", 0.2872, 0.981, 0.287], ["B", 0.6838, 0.0368, 0.7261], ["O", 0.5564, 0.4313, 0.278], ["O", 0.697, 0.0881, 0.2306], ["B", 0.5974, 0.1196, 0.2821], ["O", 0.957, 0.1158, 0.4999], ["B", 0.9268, 0.8135, 0.5161], ["O", 0.659, 0.1142, 0.0012]]}, "run_times": ["r²SCAN and HSE06 on the channel's crystal in our DFT code (4 atoms): 11 s on 16 vCPUs (Intel Xeon).", "melt, quench and vibrations of the glass with PET-MAD, 6 runs (132 atoms): 1,327 to 2,971 s each on 4 vCPUs (AMD EPYC, Intel Xeon).", "r²SCAN relaxation of the glass in our DFT code, 6 runs (132 atoms): 280 to 885 s each on 16 vCPUs (Intel Xeon).", "levels of the glass in our DFT code, once with HSE06 and twice with dielectric-dependent PBE0, 6 runs (132 atoms): 388 to 626 s each on 16 vCPUs (Intel Xeon).", "melt and quench of the insulator on the channel with PET-MAD, 10 runs (321 atoms): 849 to 1,729 s each on 16 vCPUs (AMD EPYC, Intel Xeon).", "r²SCAN relaxation of the stack in our DFT code, 10 runs (411 atoms): 554 to 1,565 s each on 16 vCPUs (Intel Xeon)."]}